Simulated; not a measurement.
{"formula": "Fe5Si3", "space_group": "P6_3/mcm", "property": "vacancy", "of": {"defect": "Fe vacancy", "site": ["Fe", "4d", "1/3", "2/3", 0], "charge": 0}, "method": {"name": "r²SCAN supercell, relaxed in a fixed cell", "program": "dft", "known_error": "In 25 pure metals the vacancy's energy was 0.3 eV from the measured one on average and up to 1.1 eV off; no alloy or metallic compound was checked, and of magnetic compounds only two oxides, whose O vacancies were 0.3 and 0.9 eV too high."}, "notes": ["It is in an antiferromagnetic supercell of 64 atoms that repeats every 8.2 Å.", "In the compound the chemical potential of Fe is at most its element's, and wherever it is lower, the vacancy costs less by as much.", "An element's sites are numbered in the order in which the structure lists them.", "The remaining notes are on the crystal's structure and ground state.", "r²SCAN puts the magnetic metals Cr, Fe and Co too low in energy beside many of their compounds, so one that has been made can seem unstable, most of all where that element is among its competing phases.", "r²SCAN can give a metal moments that are too large, or that the real one lacks, and can choose the wrong order."], "caution": "Some of these results are doubtful; see the notes after them.", "values": {"formation_energy_with_its_atom_put_in_its_element_eV": 1.03, "the_same_with_no_atom_moved_eV": 1.27, "element_as": "ferromagnetic bcc Fe (space group Im-3m)", "change_of_net_moment_muB": 2.2}, "structure": {"cell": {"a": 6.72, "c": 4.67}, "sites": [["Fe", "4d", "1/3", "2/3", 0], ["Fe", "6g", 0.2345, 0, 0.25], ["Si", "6g", 0.6012, 0, 0.25]], "relaxed_in": "r²SCAN", "starting_structure": "a measured one from the Crystallography Open Database"}, "ground_state": {"method": "r²SCAN", "program": "dft", "energy_above_hull_meV_per_atom": 6, "magnetic_order": "antiferromagnetic"}, "notes_on_the_results": {"notes": ["Another defect let the crystal relax to a form that is 3 meV per atom lower, so the crystal may be unstable, though in a metal so small a gain may come from the sampling of k-points.", "Of the sites that DFT relaxed, the cheapest is Fe1.", "Relaxing moves the nearest atoms: 2 Fe by 0.05 Å inwards on average; 6 Si by 0.07 Å inwards on average.", "The vacancy is set against the supercell relaxed without it, which lies 0.07 eV under the undistorted crystal. A learned potential (PET-OMat) gave DFT its first guesses, and found no other low minimum by pushing the atoms around this vacancy. Also relaxed: Fe2, 0.01 eV higher (its largest move is Si's 0.14 Å); another Fe2, 0.15 eV higher (its largest move is Fe's 0.16 Å).", "The remaining notes are on the crystal's structure and ground state.", "In its magnetic order, a distortion strains the crystal by up to 1.2% and shifts atoms by up to 0.09 Å, which is averaged out in the structure that is given."]}, "run_times": {"this_property": ["The learned potential PET-OMat, relaxations of a supercell with a vacancy (63 atoms, 3 defect positions): 30 s on 16 vCPUs (Intel Xeon).", "r²SCAN relaxation in a fixed cell, 4 runs (24 k-points, spin-polarised): from 20 min (63 atoms, 9 steps) to 48 min (63 atoms, 13 steps) on 16 vCPUs (AMD EPYC), summing to 2.0 h.", "r²SCAN single point, 6 runs (spin-polarised): from 29 s (32 atoms, 48 k-points) to 25 min (63 atoms, 245 k-points) on 16 vCPUs, summing to 43 min.", "r²SCAN single point, 3 runs (245 k-points, spin-polarised): from 19 min (63 atoms) to 1.8 h (64 atoms) on 32 vCPUs (AMD EPYC), summing to 2.9 h.", "Together these used 136 vCPU-hours.", "Its runs, timed or not, include those on the perfect crystal, but not any shared ones behind its element's energy."]}}